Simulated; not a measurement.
{"formula": "CoGaAsO", "space_group": "P4/nmm", "property": "magnetic ground state among collinear orders", "method": {"name": "r²SCAN", "program": "dft", "known_error": "On metals of V to Ni other than oxides and halides in our tests, it told rightly whether a magnet has a net moment or is an antiferromagnet in 82 of 96, made strong magnets' net moments 14% too large on average, and gave moments to 13 of 22 that have no magnetic order. Its competing phases and elements may have used any of our builds. Put on one zero, their energies agreed within 0.13 meV per atom in nine of ten, but about one magnetic run in fifty ended in another state."}, "notes": ["The moments are spins alone, and a site's is that within a sphere whose radius is about 0.4 of its atom's shortest bond.", "Plain r²SCAN's moments in the antiferromagnetic metals that we tested were about right where the measured ones are large, but 1 to 2 μB too high where those are about 2 μB or less. Plain r²SCAN also gives moments, small or large, to many metals that have no magnetic order."], "caution": "Some of these results are doubtful; see the notes after them.", "structure": {"origin_choice": 2, "cell": {"a": 3.621, "c": 9.542}, "sites": [["Co", "2a", 0.75, 0.25, 0], ["Ga", "2c", 0.25, 0.25, 0.4103], ["As", "2c", 0.25, 0.25, 0.8544], ["O", "2b", 0.75, 0.25, 0.5]], "relaxed_in": "r²SCAN", "starting_structure": "a calculated one from the Open Quantum Materials Database"}, "values": {"magnetic_order": "antiferromagnetic", "kind_of_order_is_decided_in_this_method": true, "net_moment_μB_per_formula_unit": 0.0, "site_moments_μB": {"Co": [0.16, -0.16], "Ga": [0.1, -0.1]}, "list_of_orders": [{"order": "the ground state's order (spins opposed in all of the Co–Co pairs at 9.54 Å)", "energy_meV_per_magnetic_atom": -46}, {"order": "parallel spins (0.1 μB on Co)", "energy_meV_per_magnetic_atom": 0}]}, "ground_state": {"method": "r²SCAN", "program": "dft", "energy_above_hull_meV_per_atom": 436}, "notes_on_the_results": {"notes": ["By their coarse meshes of k-points, the list's energies can be several meV off.", "Spins are parallel out to 9.23 Å, and opposed in all of the Co–Co pairs at 9.54 Å and in all at 9.88 Å. The spins form alternating (001) layers, 9.5 Å apart. DFT often gives a metal weak moments that the real one lacks, so this one's may not be real.", "This is the lowest state found from 19 collinear starts. The list's distances and energies, per Co, are from rougher runs with fewer k-points, on one structure close to the final one. With the two compared states relaxed and with the full k-points, this state lies 36 meV per Co below parallel spins."]}}